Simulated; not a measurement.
{"formula": "Ba3MgPu2O9", "space_group": "P-3m1", "property": "orbital make-up of the electronic states", "method": {"name": "r²SCAN+U (U = 1 eV on Pu), with Löwdin's projections of the states", "program": "dft", "known_error": "We haven't tested it with a U on an f shell, and without a U another choice of orbitals often changes a share by 10 to 60% of itself, and typically moves a centre by 0.1 eV, or by 0.3 for an early metal's d and 0.7 for a metal's p."}, "notes": ["The DFT code projects the states on free atoms' orbitals, made orthogonal by Löwdin's method, and our own script averages over energy, so counts and shares are approximate.", "A shell's centre is the mean energy of the middle 80% of its filled states, over all its element's atoms, and its marks are the means around their 10% and 90% points. Its count includes its share of the bonds, so a formally empty shell has one too.", "What a shell has below the lowest energy that is counted, as in the 2s bands of N, O and F, is left out, so its count can be short.", "Energies are from the valence-band top, and states are counted down to −12 eV, or −17 for Ba 5p. A shell may have gaps between its marks, so its centre is a mean and needn't be a level. Weight in a distant band can pull a mark far out, and the centre too.", "The U lowers the filled states of the shell that it acts on and raises the empty ones, so these figures depend on its size.", "In reality the 5f states of Pu are much changed by spin–orbit coupling and by correlation, which are left out, so their figures are only a rough guide.", "The shares of the highest filled and the lowest empty state are means over any states that are degenerate with them. Those within 0.3 eV can differ, since a flatter band nearby can outweigh that state.", "The rest of the states lies in shells that aren't named, such as most elements' outer s, or in no orbital, as between the atoms. Most metals' empty p shells aren't projected on, so their neighbours' counts and shares take in part of that weight.", "The empty d shell of Ba is projected on for the shares, and not for the counts.", "The d shells of Ba and Pu are wide enough to take in part of the neighbours' states, so their weight in the filled states can be too high.", "These states are calculated without spin–orbit coupling, which would split Ba 5p.", "The remaining notes are on the crystal's structure and ground state.", "r²SCAN+U can choose the wrong magnetic order, or give one to a crystal that really has none."], "caution": "The crystal's structure or ground state is in some doubt; see the notes after the results.", "values": {"filled_shells": {"Ba 5p": {"electrons_per_atom": 5.9, "centre_eV": -11.36, "lower_mark_eV": -11.6, "upper_mark_eV": -10.6}, "Pu 6d": {"electrons_per_atom": 1.7, "centre_eV": -3.3, "lower_mark_eV": -7.3, "upper_mark_eV": -2.1}, "Pu 5f": {"electrons_per_atom": 4.7, "centre_eV": -1.69, "lower_mark_eV": -3.1, "upper_mark_eV": -0.2}, "O 2p": {"electrons_per_atom": 4.9, "centre_eV": -2.22, "lower_mark_eV": -3.8, "upper_mark_eV": -0.7}}, "shares_within_0.3_eV_of_the_valence_band_top_percent": {"O 2p": 50, "Pu 5f": 44, "Ba 5d": 2, "Pu 6d": 1, "the rest": 3}, "shares_within_0.3_eV_of_the_conduction_band_bottom_percent": {"Pu 5f": 91, "O 2p": 6, "Ba 5d": 1, "the rest": 2}, "shares_of_the_highest_filled_state_percent": {"O 2p": 58, "Pu 5f": 39, "the rest": 2}, "shares_of_the_lowest_empty_state_percent": {"Pu 5f": 96, "O 2p": 2, "Ba 5d": 1, "the rest": 1}}, "structure": {"cell": {"a": 5.997, "c": 7.404}, "sites": [["Ba", "1a", 0, 0, 0], ["Ba", "2d", "1/3", "2/3", 0.3478], ["Mg", "1b", 0, 0, 0.5], ["Pu", "2d", "1/3", "2/3", 0.824], ["O", "3e", 0.5, 0, 0], ["O", "6i", 0.1672, 0.8328, 0.6658]], "relaxed_in": "r²SCAN+U (U = 1 eV on Pu)", "starting_structure": "a calculated one from the Alexandria database"}, "ground_state": {"method": "r²SCAN+U", "program": "dft", "energy_above_hull_meV_per_atom": 0, "magnetic_order": "antiferromagnetic"}, "notes_on_the_results": {"notes": ["The highest energy at which Ba 5p holds most of the states is −11.08 eV, and the next band begins 6.50 eV above that.", "The remaining notes are on the crystal's structure and ground state.", "The ground state's moments on plutonium are the spins alone, without the orbital moments that spin–orbit coupling brings. The real moments on plutonium, and their order, may be quite different, or they may vanish.", "An order of the f orbitals shifts atoms by up to 0.09 Å, which is averaged out in the structure that is given.", "The electrons with a U may settle in several states, and this is the lowest that a search found in this cell."]}, "run_times": {"this_property": ["r²SCAN+U single point with density of states, 2 runs (30 atoms, 75 k-points, 484-point k-mesh for the density of states, spin-polarised): 1.7 to 1.8 min each on 16 vCPUs (AMD EPYC).", "Of these, the runs added for the analysis of the shells (methods run: r²SCAN+U) used 28 vCPU-minutes.", "Of these, the runs added for the analysis of the band edges (methods run: r²SCAN+U) used 27 vCPU-minutes.", "A calculation may also rest on runs that weren't added for it."]}}